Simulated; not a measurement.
{"step": "Si2H6* → 2 SiH3*", "covered_by": "tmm*, 2 in the cell, or 2.1 a nm²", "abbreviations": {"tmm": "trimethylenemethane, C4H6"}, "face": "CsCl-type RuSi(110)", "about": "Part of a network of reactions for the thermal atomic layer deposition of RuSi on itself. The slab was cut from the crystal at rev-vdW-DF2's lattice (a = 2.931 Å), and is 6.3 Å thick, with its lowest 50% of atoms held and Ru and Si outermost. In rev-vdW-DF2 it had the lowest surface energy of 8 endings of 5 low-index faces that aren't polar, each in its smallest cell, at chemical potentials midway between those of the film's equilibria with its two neighbouring solids. In rev-vdW-DF2's tests of this slab with Cl, CO and an adatom, a finer k-mesh than the energies' moved an energy of adsorption by up to 0.03 eV (1.5%), a wider cell (where the site was the same) by 0.02 eV (1.1%), and more held layers by 0.04 eV (2.2%), where the percentages are of those energies' mean size. The film is taken to be this form of the crystal, though it may grow in another, or be amorphous.", "method": "Plane-wave PAW DFT in our DFT code. rev-vdW-DF2 made the structures and vibrations, from starts that learned potentials proposed, and r²SCAN+rVV10, optB88-vdW and RPBE are single points on those structures. optB88-vdW is close kin to rev-vdW-DF2, so their agreement shows little. RPBE has no dispersion, so it binds large fragments too weakly, to the slab and to each other. A star marks what is adsorbed. Energies are electronic, with no zero-point energy unless they say so. PET-MAD ran with D3 dispersion. The slab is Ru32Si32, with its lowest 32 atoms held, in a cell of 0.97 nm² by 22.5 Å, with a dipole correction. Its k-mesh is 2×2 shifted for structures and 3×3 for energies, which are extrapolated from a Gaussian smearing of 0.2 eV. Each energy had a search for lower electronic states. rev-vdW-DF2's also tested for a magnet, and the other methods have spin only where it found one. In a bond or a structure the slab's atoms are marked (s) and the layer's (l), and z is from the slab's highest atom under the layer alone. Atoms count as bonded within 1.22 times the sum of their covalent radii plus 0.1 Å, and hollows of different stacking aren't told apart. Wavenumbers are with the slab held still, so by the reduced mass the stretch of a bond to one of its atoms is too low, by up to about half where that atom is much the lighter. The layer is held still too, so the stretch of a heavy atom's bond to one of its light atoms can be several times too low. The layer's copies are spectators, and whatever the equation names is added to them. Every structure has that same count, which stay whole on the slab but are arranged anew, and its energy is taken against the layer alone, as its own search arranged it, which needn't be the lowest way. What is added can squeeze the spectators into the rest of a small cell, which can cost more than on a wide face at this coverage. Only a metal atom that is added, bare or in a complex, may bond to spectators, and not if one of its ligands is their like. Any other bond to one counts as another species, and so as another step. Whether such a layer would form, or last at a process's temperature, isn't tested here. Each reactant and product is at its lowest found, in a cell of its own with the whole layer. But Si2H6* was sought by landing the free molecule, so a lower form may lie behind a barrier. A path may pass through such a form, and the values still count from the given one.", "the_layer_alone_in_rev-vdW-DF2": {"copies_by_their_bonds": {"C to 1 Ru (×2); C to 1 Si": 2}}, "search": "The learned potential PET-MAD began 18 scans and 40 guesses with the bonds half made, tried tops in 96 further arrangements of the spectators, and refined the lowest. DFT tried 2 of its lowest paths, and a lower one may exist. Moves between sites, of the spectators too, are taken to be faster than the step.", "known_errors": ["Against 15 barriers of small molecules on Ru, Rh, Ir and NiAl, derived from measurements (three are those of functionals that match molecular beams, one of them RPBE), the mean absolute error was 0.41 eV (46% of the mean size) in rev-vdW-DF2, 0.50 (55%) in r²SCAN+rVV10, 0.35 (39%) in optB88-vdW and 0.16 (18%) in RPBE. On average rev-vdW-DF2 put the 7 from the gas 0.56 eV (77%) too low, the 5 splittings on the surface 0.29 eV (31%) too low and the 3 recombinations 0.28 eV (22%) too high. In rev-vdW-DF2, 29 differences between them of over 0.2 eV (0.87 on average) were 58% off, and 86% had the right sign. So rev-vdW-DF2 missed our pass mark (0.2 eV and 25%, with differences under 50% off and 85% right in sign). RPBE met it. Trends between faces are barely tested. No measured case had a halogen, a precursor or a large ligand, or was on Mo or a silicide.", "That check is of clean faces. Among spectators only two values were checked, water's binding among O on Ru and CO's barrier to burning among O on Rh (with 0.44 of a layer, against the measured 0.5), and the mean absolute error was 0.18 eV (20% of the mean size) in rev-vdW-DF2, 0.33 (37%) in r²SCAN+rVV10, 0.18 (21%) in optB88-vdW and 0.27 (30%) in RPBE. These are too few for a pass.", "A lower arrangement may exist. A fragment that is no step's reactant has seldom had such a start.", "Of 161 random states and tops on covered faces, a search twice as long from another seed found one lower by over 0.1 eV for 29 (18%), by 1.12 eV at most, and only a higher one for 25. It found one for 1 of the 2 that had none.", "In 14 random cases with no spin in the narrower cells, VASP's r²SCAN+rVV10 gave the saddles' heights over their two ends within 0.008 eV of this program's on average (1.0% of their mean size), and 0.04 eV at worst."], "outcome": "The top is a saddle that was converged on DFT's forces, with a negative curvature along its mode. DFT relaxations from its two sides gave the structures before and after it. Those could stop at 0.05 eV/Å, so either may be a shelf and no true minimum.", "top_above_the_reactants_eV": {"covered": {"rev-vdW-DF2": 0.87, "r²SCAN+rVV10": 0.98, "optB88-vdW": 0.79, "RPBE": 0.87, "range": "0.19 eV, 22% of their mean size (0.19 eV without RPBE)"}, "clean": {"rev-vdW-DF2": 0.94, "r²SCAN+rVV10": 1.08, "optB88-vdW": 0.85, "RPBE": 0.93}}, "top_above_the_free_molecule_eV": {"covered": {"rev-vdW-DF2": -1.8, "r²SCAN+rVV10": -1.94, "optB88-vdW": -1.66, "RPBE": -0.42, "range": "1.52 eV, 104% of their mean size (0.28 eV without RPBE)", "signs": "agree"}, "clean": {"rev-vdW-DF2": -1.9, "r²SCAN+rVV10": -2.06, "optB88-vdW": -1.7, "RPBE": -0.84}}, "top_above_the_products_eV": {"covered": {"rev-vdW-DF2": 1.28, "r²SCAN+rVV10": 1.45, "optB88-vdW": 1.17, "RPBE": 1.44, "range": "0.28 eV, 21% of their mean size (0.28 eV without RPBE)"}, "clean": {"rev-vdW-DF2": 0.89, "r²SCAN+rVV10": 0.98, "optB88-vdW": 0.84, "RPBE": 0.92}}, "reaction_energy_eV": {"covered": {"rev-vdW-DF2": -0.41, "r²SCAN+rVV10": -0.48, "optB88-vdW": -0.38, "RPBE": -0.56, "range": "0.18 eV, 39% of their mean size (0.10 eV without RPBE)", "signs": "agree"}}, "rise_of_the_top_from_the_clean_face_eV": {"rev-vdW-DF2": 0.1, "r²SCAN+rVV10": 0.12, "optB88-vdW": 0.04, "RPBE": 0.42, "range": "0.38 eV, 224% of their mean size (0.08 eV without RPBE)", "signs": "agree"}, "entrance": "PET-MAD pressed the molecule through the layer onto the slab and lifted it off in several ways, and DFT relaxed only the highest point of the lowest one or two, with the height of its centre held and springs that keep its bonds from stretching far, which can raise it. A point whose layer then moved by over 0.8 Å is passed over, so the easiest way in may be lower. It lay 5.1 Å from the slab, and at -0.20 eV against the free molecule in rev-vdW-DF2. So no clear barrier over the gas was seen, but the potential may hide one further in. The layer moved by up to 0.5 Å in that relaxation, so a point further in may lie higher.", "rates": {"about": "By transition-state theory, at kT/h over the highest in free energy of the top and the two sides, with no tunnelling, diffusion or count of equivalent paths. Where two fragments meet, a constant is per site, and is to be multiplied by both coverages. The adsorbate's atoms vibrate harmonically on a rigid slab, with imaginary modes and those under 50 cm⁻¹ raised to that, which understates the entropy of what is loosely bound. They leave out the layer's own vibrations and the entropy of its arrangements.", "°C": [200, 300, 400], "forward": {"rev-vdW-DF2_zero_point_change_to_the_top_eV": -0.03, "rev-vdW-DF2_prefactor_over_the_top_at_300_°C_per_s": "1.8e+13", "log10_rate_constant_per_s": {"rev-vdW-DF2": [4.2, 5.8, 7.0], "r²SCAN+rVV10": [3.1, 4.9, 6.2], "optB88-vdW": [5.1, 6.5, 7.6], "RPBE": [4.2, 5.8, 7.0], "range": [2.0, 1.6, 1.4], "range_without_RPBE": [2.0, 1.6, 1.4]}}, "backward": {"rev-vdW-DF2_zero_point_change_to_the_top_eV": 0.01, "rev-vdW-DF2_prefactor_over_the_top_at_300_°C_per_s": "9.6e+12", "log10_rate_constant_per_s": {"rev-vdW-DF2": [-0.8, 1.6, 3.4], "r²SCAN+rVV10": [-2.6, 0.1, 2.1], "optB88-vdW": [0.4, 2.6, 4.2], "RPBE": [-2.5, 0.2, 2.2], "range": [3.0, 2.5, 2.1], "range_without_RPBE": [3.0, 2.5, 2.1]}}, "from_the_gas": {"about": "Of an ideal gas that is trapped at every collision, and then either leaves or takes this step, on 15 sites a nm². It assumes a free way to where the path begins, which may be a ready hole in the layer, so the real chance may be orders of magnitude lower.", "collisions_per_site_and_s_at_10_Pa": [10000.0, 9300.0, 8600.0], "log10_chance_per_collision_if_the_way_in_is_free": {"rev-vdW-DF2": [0.0, 0.0, 0.0], "r²SCAN+rVV10": [0.0, 0.0, 0.0], "optB88-vdW": [0.0, 0.0, 0.0], "RPBE": [-0.7, -1.3, -1.8], "range": [0.7, 1.3, 1.8], "range_without_RPBE": [0.0, 0.0, 0.0]}}}, "in_rev-vdW-DF2": {"apart": {"Si2H6*": "Si to 2 Ru (×2); H to 1 Ru (×2)", "SiH3*": "Si to 2 Ru; H to 1 Ru"}, "along_the_path": {"before": {"eV_against_the_top_on_the_structures_mesh": -0.78, "parting_Si1–Si5_Å": 2.88, "bonded": "Si to 2 Ru (×2); H to 1 Ru (×2)"}, "top": {"eV_against_the_top_on_the_structures_mesh": 0.0, "parting_Si1–Si5_Å": 3.14, "bonded": "Si to 2 Ru (×2); H to 1 Ru"}, "after": {"eV_against_the_top_on_the_structures_mesh": -0.57, "parting_Si1–Si5_Å": 4.31, "bonded": "Si to 2 Ru; H to 1 Ru; Si to 1 Ru"}}, "at_the_top": {"bonds_to_the_slab_Å": {"Si1–Ru(s)": [2.37, 2.57], "H3–Ru(s)": [1.73], "Si5–Ru(s)": [2.51, 2.8]}, "own_bonds_Å": {"Si1–H2": 1.5, "Si1–H3": 1.67, "Si1–H4": 1.5, "Si5–H6": 1.5, "Si5–H7": 1.53, "Si5–H8": 1.5}, "bader_charge_e": 0.13, "bader_charges_e": {"Si1": 1.88, "H2": -0.64, "H3": -0.48, "H4": -0.64, "Si5": 1.92, "H6": -0.65, "H7": -0.6, "H8": -0.65}, "work_function_eV": {"the_layer_alone": 4.26, "with_it": 4.43}, "wavenumbers_cm-1": "287i 101 128 187 200 223 286 317 486 516 523 651 707 836 904 910 950 1280 1570 1939 2071 2076 2103 2107", "to_the_nearest_spectators_Å": ["H8–H(l) 2.05", "H6–H(l) 2.05"], "structure_Å": "Si1 0.00 0.00 1.70; H2 -0.95 0.71 2.63; H3 0.95 1.34 1.40; H4 0.99 -0.65 2.63; Si5 -1.81 -2.56 1.88; H6 -0.56 -2.84 2.65; H7 -2.66 -3.76 2.28; H8 -2.49 -1.47 2.65; Ru(s) 0.90 1.28 -0.33; Ru(s) -0.77 -1.09 -0.26; Ru(s) -2.46 -3.47 -0.37; H(l) -3.22 0.40 2.20; H(l) 1.45 -2.90 2.20"}}, "doubts": ["Some of these results are doubtful; see the notes after them."], "notes_on_the_results": {"doubts": ["On PET-MAD 19 of 56 starts of Si2H6* broke up, so it may split where it reaches the slab, as most of those starts put it in a ready hole in the layer. Its state is only the lowest that stayed whole.", "On PET-MAD 32 of 40 starts of Si2H6* on the clean face broke up, so it may split as it lands. Its state is only the lowest that stayed whole."]}, "run_times": ["a search for a fragment's layers with the learned potential PET-MAD (124 atoms): 1,858 s on 16 vCPUs (AMD EPYC).", "anneals by molecular dynamics, and relaxations with a learned potential, and not DFT (84 atoms): 142 s on one shared H100.", "relaxations with a learned potential, and not DFT (84 atoms): 1 s on one shared H100.", "rev-vdW-DF2 relaxation of a slab in our DFT code, 5 runs (84 atoms): 52 to 119 s each on 16 vCPUs (AMD EPYC).", "rev-vdW-DF2 single point on a slab in our DFT code, with a search for lower electronic states, 4 runs (84 to 92 atoms): 29 to 426 s each on 16 vCPUs (AMD EPYC, Intel Xeon).", "a search for a fragment's poses with the learned potential PET-MAD (72 atoms): 243 s on 16 vCPUs (AMD EPYC).", "a search for a step's saddles with the learned potential PET-MAD, 2 runs (72 to 92 atoms): 1,078 to 1,582 s each on 16 vCPUs (AMD EPYC, Intel Xeon).", "a search for a fragment's poses among spectators with the learned potential PET-MAD (92 atoms): 828 s on 16 vCPUs (Intel Xeon).", "rev-vdW-DF2 search for a saddle and its ends in our DFT code, with the learned potential PET-MAD choosing the steps (92 atoms): 660 s on 16 vCPUs (Intel Xeon).", "r²SCAN+rVV10 single point on a slab in our DFT code, with a search for lower electronic states, 2 runs (84 to 92 atoms): 74 to 85 s each on 16 vCPUs (AMD EPYC).", "optB88-vdW single point on a slab in our DFT code, with a search for lower electronic states, 2 runs (84 to 92 atoms): 29 to 34 s each on 16 vCPUs (AMD EPYC).", "RPBE single point on a slab in our DFT code, with a search for lower electronic states, 2 runs (84 to 92 atoms): 23 to 56 s each on 16 vCPUs (AMD EPYC, Intel Xeon).", "rev-vdW-DF2 force constants of an adsorbate by finite differences in our DFT code, 2 runs (92 atoms): 178 to 234 s each on 16 vCPUs (AMD EPYC)."]}